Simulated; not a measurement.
{"formula": "In2O3", "space_group": "Ia-3", "property": "point defect", "of": {"defect": "interstitial Cl"}, "method": {"name": "r²SCAN supercell at one k-point, searched from several starting structures in PBEsol, corrected for its size, and set against HSE06's band edges, with the energies of the states that are stable or nearly so from a larger supercell of 160 atoms", "program": "VASP 6.6.1, with our DFT code for the band edges and the permittivity, and pydefect 0.10.1 for the correction", "known_error": "This sort of defect wasn't checked systematically, but donors' levels deeper than 0.1 eV were 0.4 eV from measured ones on average, and anion vacancies' 0.6 eV; formation energies were 0.5 eV off for Schottky and Frenkel pairs, nearly all in halides, and a like calculation of neutral oxygen vacancies was 0.8 eV off; those tests had no larger supercell."}, "notes": ["Cl₂ is taken as no richer than at 1000 K and 1 bar, and all else is at 0 K.", "The remaining notes are on the crystal's structure and ground state.", "The gap of an oxide of Zn, Cd, In or tetravalent Sn in r²SCAN is often half the real one."], "caution": "Some of these results are doubtful; see the notes after them.", "structure": {"cell": {"a": 10.158}, "sites": [["In", "8a", 0, 0, 0], ["In", "24d", 0.2839, 0, 0.25], ["O", "48e", 0.0954, 0.1402, 0.6321]], "relaxed_in": "r²SCAN", "starting_structure": "a measured one from the Crystallography Open Database"}, "values": {"host_band_gap_eV": 2.6, "stable_charges": [3, 1, 0, -1], "further_charges_may_be_stable": true, "transition_levels": [{"charges": "+3/+1", "above_valence_band_eV": 0.48, "below_conduction_band_eV": 2.11}, {"charges": "+1/0", "above_valence_band_eV": 1.72, "below_conduction_band_eV": 0.88}, {"charges": "0/-1", "above_valence_band_eV": 1.81, "below_conduction_band_eV": 0.79}], "formation_energy_with_fermi_level_at_valence_band_top_eV": {"+3": 2.36, "+2": 2.9, "+1": 3.32, "0": 5.04, "-1": 6.85}, "formation_energy_with_fermi_level_in_mid_gap_eV": 4.62, "growth_for_these_energies": {"favours_the_defect": "most", "chemical_potentials_from_elements_at_0_K_eV": {"Cl": -1.2}, "in_equilibrium_with": ["Cl₂ gas at 1000 K and 1 bar"]}, "unpaired_electrons": {"+3": 0, "+1": 0, "0": 1, "-1": 0}, "capture_of_a_carrier": {"charge_before": -1, "captures": "hole", "zero_phonon_line_eV": 1.81, "relaxation_energy_eV": 0.7, "mean_phonon_energy_meV": 30, "huang_rhys_factor": 23.0, "classical_barrier_to_nonradiative_capture_eV": 0.44, "emission_peak_if_radiative_eV": 1.11, "emission_width_at_300_K_eV": 0.47}}, "ground_state": {"method": "r²SCAN", "program": "our DFT code", "energy_above_hull_meV_per_atom": 0, "magnetic_order": "none"}, "notes_on_the_results": {"notes": ["Charges from +3 to −1 were calculated, in a supercell of 80 atoms whose images lie 10.2 Å apart. There, at one mean-value k-point, away from Γ, VASP relaxed 20 defect structures with PBEsol, and then, with r²SCAN, the best at each charge that the defect held. A relaxation stops, often at its first step in the second functional, once it is predicted to gain under 4 meV more in the first or 8 meV in the second, and that gain is counted. One that runs out of steps may have up to 50 meV left. The size correction (after Kumagai and Oba) uses a static permittivity of 10.5.", "Aligned by the mean electrostatic potential, HSE06's valence-band top lies 0.72 eV below r²SCAN's, and its conduction-band bottom 0.21 eV above r²SCAN's, whose gap is 1.66 eV with the supercell's settings. Unless it is said below, a deep level stays put while those edges move, so its depth changes by that edge's shift.", "With r²SCAN, VASP also relaxed the states that are stable or nearly so in a larger supercell, of 160 atoms whose images lie 14.4 Å apart, and corrected them likewise. That changed their energies by +0.03 eV at +3, +0.05 eV at +2, −0.03 eV at +1, −0.07 eV at 0 and −0.18 eV at −1. The results include those changes, while the structures, the relaxation that follows a capture and any other state's energy are the first cell's. Counting from the valence-band top, the first cell alone gave (+3/+1) at 0.52 eV; (+1/0) at 1.76 eV; (0/−1) at 1.91 eV. A still larger cell might move (0/−1) by up to as much again, either way.", "The level (+3/+1) takes more than one electron at once, but there the charge +2 lies 0.06 eV higher, so near that a negative U isn't shown.", "At a charge of −1, it has 3 In at 2.44 Å and 6 O at 2.58 to 2.92 Å. At a charge of 0, with one unpaired electron and 80% of the atoms' spin on one O and one Cl, it has 3 O at 2.28 to 2.62 Å and 3 In at 2.36 to 2.68 Å, and one O atom has moved 0.8 Å away from it. At a charge of +1, it has 2 O at 1.85 to 2.00 Å, and one In atom has moved 0.8 Å away from it. At a charge of +3, it has 3 O at 1.74 to 1.93 Å, and one In atom has moved 1.6 Å away from it.", "From its element at 0 K, whatever else that would form, it costs 1.20 eV less.", "At a charge of −1 the defect can capture a hole from the valence-band top, which frees 1.81 eV. The atoms then move, by 6.2 amu^½ Å in mass-weighted distance, and give 0.70 eV to phonons, so the emission peaks at 1.11 eV. Of that relaxation, 0.23 eV is the correction for the cell's size, mostly for the ions' polarisation beyond it. The motion and its forces are only those within the cell. By the forces that set off that motion, the phonons' mean energy is 30 meV, and so the Huang–Rhys factor is 23. That makes the band 0.34 eV wide at half its height in the cold, and 0.47 eV at 300 K. The two states' parabolas cross 0.44 eV up, which is the classical barrier to capture without light. Any error in HSE06's gap passes into these energies. Stiff modes rule the phonons' mean energy, so the Huang–Rhys factor is a lower bound. The hole is taken from its band's edge, though by this method it first traps itself in this crystal, by 0.34 eV, which would lower the zero-phonon line by as much. In our tests in GaN, this method's emission peaks were 0.15 to 0.9 eV too low.", "The search stops at a charge of +3, though the defect has more electrons to lose. So a level may be missing, and the formation energy too high where the Fermi level is low.", "The size correction reaches 1.9 eV in the first supercell, so the energy at a charge of +3 is less sure. The level (+3/+1) lies inside r²SCAN's own valence band, and would leave the gap if it moved with that edge to HSE06's. By this method, the last hole at a charge of +3 is bound hardly more deeply, if at all, than one that traps itself in the perfect crystal, which gains 0.34 eV with its self-interaction avoided. So it may belong or pass to the host, and that charge may not be stable. The charge 0 is stable by only 0.04 eV, which is within this method's error, so it may not be stable at all. Each charge's spin was chosen at a k-point that splits degenerate levels, and in PBEsol unless another came close there, so a higher one may be the true one. Only its likeliest places were calculated, so a lower one may have been missed. Only the nearest neighbours are listed, so longer bonds may be left out. HSE06 often makes so wide a gap too narrow, by a few tenths of an eV or, in the widest, by over 2 eV, so levels may lie further from one edge or both than is given, and one just inside the true gap may be missed. The edges' error also passes into the formation energies of charged states, and of those with a shallow or localised carrier.", "The functionals r²SCAN, HSE06 and DD-RSH-CAM agree that this defect can turn positive (a donor level) or negative (an acceptor level), but not on its charges: in r²SCAN and DD-RSH-CAM it is stable at a charge of +3, +1, 0 and −1; in HSE06 at +3, +1 and −1. A level counts here however deep it is, and needn't dope the crystal. Further charges may be stable in each. Of the levels that can be compared, (+3/+1) differs most: r²SCAN, HSE06 and DD-RSH-CAM put it 18%, 18% and 41% of the way up their gaps, and differ by 23% of the gap. These results aren't independent: each hybrid starts from r²SCAN's structures and spins and tries no other charge, and r²SCAN takes HSE06's band edges.", "Across a series of dopants between the atoms in this crystal, r²SCAN and HSE06 agree on the trend of the levels that both give as values. Among 5 dopants, 11 pairs of those levels have the same charges and lie at least 5% of the gap apart in some functional, and both put 11 of these pairs in the same order. That leaves out any level that one of them doesn't settle, on which they may agree less. On whether a dopant can turn positive, negative, both or neither anywhere in the gap, they agree for 7 of the 7 whose stable charges both give. DD-RSH-CAM has too few of those levels to be compared."]}, "run_times": {"this_property": ["Our DFT code, r²SCAN single point (40 atoms, 3×3×3 k-mesh): 7 s on 4 vCPUs (AMD EPYC).", "Our DFT code, HSE06 single point with band energies (40 atoms, 3×3×3 k-mesh, bands at 4 k-points): 1.7 min on 32 vCPUs (AMD EPYC).", "Our DFT code, r²SCAN single point with band energies (40 atoms, 32 k-points, bands at 4 k-points): 18 s on 4 vCPUs (AMD EPYC).", "Our DFT code, r²SCAN DFPT Γ-point phonons, permittivity and Born charges with their ground state (40 atoms, 3×3×3 k-mesh, further k-points of its own for the field's response): 2.6 min on 16 vCPUs (AMD EPYC).", "pydefect, finite-size charge corrections, 27 runs: 2 to 4 s each on 4 vCPUs, summing to 1.8 min.", "Its runs, timed or not, include those on the perfect crystal, and any on an element, but not those behind its hull of competing phases."]}}